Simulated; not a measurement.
{"formula": "Na4LiCe3O8", "space_group": "R-3m", "property": "band gap", "method": {"name": "HSE06, without phonons or spin–orbit coupling", "program": "dft", "known_error": "We have no test on such magnets, and in our tests on 44 magnetic insulators of 3d metals HSE06 missed the measured gap by 0.7 eV on average."}, "notes": ["Whether the gap is direct is left open, since the calculated cell is nearly 4 copies of a smaller one, whose bands it folds together.", "The remaining notes are on the crystal's structure and ground state.", "r²SCAN+U can choose the wrong magnetic order, or give one to a crystal that really has none."], "caution": "Some of these results are doubtful; see the notes after them.", "structure": {"cell": {"a": 6.933, "c": 16.442}, "sites": [["Na", "3a", 0, 0, 0], ["Na", "9e", 0.5, 0, 0], ["Li", "3b", 0, 0, 0.5], ["Ce", "9d", 0.5, 0, 0.5], ["O", "6c", 0, 0, 0.2417], ["O", "18h", 0.1578, 0.8422, 0.0951]], "relaxed_in": "r²SCAN+U (U = 1 eV on Ce)", "starting_structure": "a calculated one from the Alexandria database"}, "values": {"band_gap_eV": 0.29, "gap_type": null, "least_direct_gap_eV": null, "sizes_of_the_largest_moments_within_atomic_spheres_μB": {"Ce": 0.73}}, "ground_state": {"method": "r²SCAN+U", "program": "dft", "energy_above_hull_meV_per_atom": 67, "band_gap_eV": 0.0, "magnetic_order": "ferromagnetic", "kind_of_order_is_decided_in_this_method": false}, "notes_on_the_results": {"notes": ["HSE06's state is the lower of two that were found with the d or f orbitals filled differently, by 3 meV per atom.", "The remaining notes are on the crystal's structure and ground state.", "One compound that might be among its lowest competing phases, Ce₁₆O₂₇ (from the Materials Project, space group P1, with 86 atoms in its primitive cell), went uncalculated, so the energy above the hull may be too low.", "The magnetic order is undecided, since the lowest states are too close to rank with confidence.", "The ground state's Fermi level lies about 0.1 eV above a gap of about 2.3 eV, with 1 electron between them for every 16 atoms, and about 0.1 eV below a gap of about 0.7 eV, with 2 holes between them for every 16 atoms.", "The crystal comes out as a metal with its U, which suits insulators: a U favours moments, and an order of charges or orbitals that would open a gap can be missed."]}, "run_times": {"this_property": ["HSE06 single point with band energies, 3 runs (16 atoms, 4×4×4 k-mesh, spin-polarised): from 2.3 min (bands at 1 k-point) to 51 min (bands at 7 k-points) on 16 vCPUs, summing to 65 min.", "PBEsol+U single point, 2 runs (16 atoms, 16 k-points, spin-polarised): 31 to 73 s each on 4 vCPUs (Intel Xeon).", "PBEsol+U search for the lowest filling of the orbitals (16 atoms, 16 k-points, spin-polarised, light settings): 1.9 min on 4 vCPUs (AMD EPYC).", "Together these used 18 vCPU-hours."]}}